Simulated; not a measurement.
{"formula": "Cr2As", "space_group": "P4/nmm", "property": "altermagnetism and spin splitting", "method": {"name": "r²SCAN", "program": "dft", "known_error": "Its classing of a given order agreed with a second analysis for all 137 antiferromagnets in our tests, so it is as sure as the calculated order and structure."}, "notes": ["The remaining notes are on the crystal's structure and ground state.", "r²SCAN puts the magnetic metals Cr, Fe and Co too low in energy beside many of their compounds, so one that has been made can seem unstable, most of all where that element is among its competing phases.", "A non-collinear magnetic order, of which none was calculated, may be lower.", "r²SCAN can give a metal moments that are too large, or that the real one lacks, and can choose the wrong order.", "r²SCAN's large moments on Cr made several metals' volumes over 5% too large in our tests."], "caution": "The crystal's structure or ground state is in some doubt; see the notes after the results.", "values": {"is_altermagnet": false, "largest_spin_moment_within_a_sphere_μB": 3.34}, "measured": ["Measured: ordered moment 1.2 μB (for Cr, 77 K, Cr II site).", "Measured: ordered moment 1.34 μB (for Cr, neutron diffraction).", "Measured: ordered moment 0.4 μB (for Cr, neutron diffraction)."], "structure": {"origin_choice": 2, "cell": {"a": 3.795, "c": 6.491}, "sites": [["Cr", "2a", 0.75, 0.25, 0], ["Cr", "2c", 0.25, 0.25, 0.3376], ["As", "2c", 0.25, 0.25, 0.7251]], "relaxed_in": "r²SCAN", "starting_structure": "a measured one from the Crystallography Open Database"}, "ground_state": {"method": "r²SCAN", "program": "dft", "energy_above_hull_meV_per_atom": 74, "magnetic_order": "antiferromagnetic"}, "notes_on_the_results": {"notes": ["In the calculated order, spins are opposed in all of the Cr1–Cr1 pairs at 2.68 Å and in half of the Cr1–Cr2 pairs at 2.90 Å. An element's sites are numbered as they come in the structure. The real crystal's pattern can be another.", "It isn't an altermagnet, since an inversion takes one spin's atoms to the other's, which makes the two spins' bands the same at every k-point. None of the orders that were searched is one.", "The remaining notes are on the crystal's structure and ground state.", "Its volume ends 14% larger than in the measured structure from which it began, which is beyond the usual error.", "In its magnetic order, a distortion strains the crystal by up to 1.8% and shifts atoms by up to 0.03 Å, which is averaged out in the structure that is given."]}}